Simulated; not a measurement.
{"material": "amorphous SiO₂/largely crystalline HfO₂ with an oxide layer of Ac, at 3.6×10¹⁴ cations/cm²", "family": "thinner and thicker dipole layers between amorphous silica and largely crystalline hafnia", "design": {"dopant": "Ac", "codopant": null, "share": 50, "cations": 4}, "added_cations_1e14_per_cm2": {"Ac": 3.63}, "method": "Learned potentials made this structure. NEP89 quenched the two films, and PET-MAD relaxed them, and then, with every mass set to 25 u, melted the middle of the stack at 5000 K, held it at 3200 K for 4.5 ps, cooled it to 1400 K in 9 ps and then to 100 K, and relaxed it. r²SCAN at 500 eV (PAW, Γ point, dipole correction) then relaxed it for up to 12 steps, towards 0.12 eV/Å. Atoms tagged 0 stayed where the potentials put them, and those tagged 2 moved as one body. The undoped stacks' and crystalline oxides' values were calculated beforehand in the DFT code, with the same PAW files. A threshold shift is the vacuum step of a blank, which is the same stack with a layer of HfO₂, less this stack's. The blank's layer has as many cations as this one. What HSE06 adds to the blank is taken from a blank with eight. No cell was tested for whether bonds still join the silica to the hafnia.", "check_against_measurements": "At this dose the method failed its check. With La, Al and Y, mean shifts from the blank were 0.165 V off, where predicting no shift gives 0.166, though the three came out in the measured order. From the stack with no layer, which wasn't the check's zero, they were 0.05 V off. The measured values were interpolated or scaled from other doses, and the other elements and quantities are unchecked at this one. No measured shift was compared for Ac.", "limits": "There is no silicon channel, gate metal or fixed charge, and the layer was put at the interface by hand. The potentials have no explicit long-range electrostatics. PET-MAD's energies favour large dipoles more than r²SCAN's do, so it probably exaggerates differences between layers. The slab's free faces can set its gap. The melt's height is fixed by an assumed volume for each oxide, which the added thickness mostly repeats.", "note": "This is one small glass. Its step scatters from glass to glass by 0.6 to 1.2 V, depending on the layer, so only the mean of many is a prediction. A state's shares are as the DFT code divides it among the atoms, and another division would give other shares.", "zero_of_the_shifts": "The blank only adds HfO₂ to HfO₂, which should shift nothing, yet its vacuum step lies 0.21 ± 0.05 V from that of the stack with no layer, for an unknown cause. So the zero of these shifts is unsure by about that much, and those from the blank were mostly more negative than the measured ones.", "threshold_shift_of_all_cells_V": {"mean": -0.321, "standard_error": 0.074, "cells": 128, "mean_from_the_stack_with_no_layer": -0.108}, "r2SCAN": {"vacuum_step_hafnia_less_silica_eV": -0.752, "slab_gap_eV": 4.472, "highest_filled_state_shares": {"Si": 0.0, "O": 0.94, "Hf": 0.03, "Ac": 0.03}, "lowest_empty_state_shares": {"Si": 0.31, "O": 0.64, "Hf": 0.02, "Ac": 0.03}, "threshold_shift_V": -0.806, "largest_force_left_eV_per_angstrom": 0.106, "dopants": {"Ac": {"effective_coordination_number": 6.1, "oxygen_bond_angstrom": 2.55, "share_of_its_oxygens_on_Si": 0.5, "share_of_its_oxygens_on_Hf": 0.55}}, "Si_O_Si_bridges": 43, "oxygens_on_one_Si": 9, "O_O_bonds": 0}, "structure_from_the_learned_potentials": {"cell_angstrom": [10.5, 10.5, 28.0], "elements": "Si O Si O Si O Si Si O O O Si O Si O O O Si O O O O Si O Si O O O O Si O O O O O O Si Si Si Si Si O O O O O Si O O O O O O O O O Si O O O Si Si O O O Si O Si O O Si Si O O Hf Hf O O Hf O Hf O O O O Hf Hf O Hf O Hf O O Hf O O O O O Hf O Hf O O O O Hf O O O O Hf O O Hf O O Hf Hf O O Hf O Hf Hf O Hf O O O Hf O O O Hf O O O O O O Hf Hf O Ac Ac Ac O O Ac O O O O", "tags": "0101000011111101111111011001100100101110100001111000001000010100110100101212211221211221122211122111212111112212111122111222121212212212221212221111111111", "positions_angstrom": [[3.743, 9.258, 7.312], [6.548, 1.956, 11.84], [0.996, 9.025, 6.47], [4.09, 2.657, 11.089], [5.669, 6.847, 7.478], [3.729, 0.395, 7.525], [1.188, 6.043, 6.151], [9.689, 3.949, 5.919], [5.85, 6.086, 13.051], [2.15, 5.098, 11.787], [0.113, 1.973, 14.935], [8.711, 1.397, 9.359], [1.767, 6.979, 9.952], [2.945, 6.105, 10.754], [6.398, 7.084, 8.903], [8.311, 6.15, 13.893], [4.431, 0.598, 12.796], [7.34, 5.766, 12.632], [0.142, 4.686, 10.105], [8.971, 0.367, 10.558], [7.697, 4.155, 12.39], [4.916, 3.073, 13.569], [3.985, 4.706, 6.272], [7.318, 9.339, 12.166], [4.948, 2.033, 12.323], [5.349, 4.508, 5.346], [6.988, 3.467, 7.18], [2.239, 3.442, 14.363], [1.889, 9.902, 13.256], [10.188, 5.199, 8.585], [9.614, 4.097, 7.547], [9.942, 9.149, 12.164], [8.946, 6.193, 8.87], [3.477, 3.138, 6.511], [0.23, 3.48, 12.613], [4.702, 2.614, 8.592], [7.279, 3.223, 11.103], [9.931, 6.189, 14.112], [4.627, 3.606, 9.883], [4.295, 1.884, 7.208], [0.634, 3.328, 14.234], [2.595, 9.152, 6.162], [4.532, 5.652, 7.522], [8.241, 4.316, 5.214], [0.747, 9.041, 8.081], [3.756, 4.982, 9.858], [0.553, 4.793, 11.694], [8.474, 8.48, 9.926], [10.449, 6.058, 12.551], [8.18, 1.117, 6.176], [0.695, 7.567, 5.804], [9.844, 1.242, 8.185], [0.072, 10.287, 5.982], [0.232, 5.026, 5.333], [1.512, 9.486, 10.579], [2.716, 5.594, 5.747], [6.854, 4.629, 6.029], [5.634, 1.477, 6.395], [7.288, 1.22, 8.587], [6.173, 4.016, 10.224], [9.772, 1.103, 6.534], [8.578, 9.447, 11.232], [5.046, 8.304, 6.975], [3.22, 8.6, 8.705], [7.655, 6.425, 11.188], [7.832, 7.013, 9.695], [6.85, 6.189, 6.538], [1.732, 8.478, 9.298], [0.929, 5.877, 7.762], [10.278, 2.436, 5.735], [0.978, 9.525, 12.08], [7.044, 1.832, 7.09], [4.048, 10.078, 17.071], [2.969, 2.975, 20.773], [5.471, 1.115, 17.553], [1.72, 6.467, 22.36], [5.824, 4.722, 22.783], [10.425, 4.754, 14.9], [2.634, 10.039, 18.533], [0.574, 4.718, 22.786], [1.721, 2.97, 22.359], [9.446, 1.245, 18.994], [8.219, 2.969, 20.774], [4.085, 1.191, 19.13], [9.244, 3.048, 17.042], [9.632, 8.217, 21.255], [6.971, 2.97, 22.36], [3.77, 7.128, 11.647], [0.175, 1.318, 17.152], [0.576, 8.218, 22.78], [4.383, 8.222, 21.255], [5.498, 9.971, 20.97], [9.414, 4.698, 19.093], [2.708, 2.976, 18.659], [5.632, 1.13, 15.53], [0.576, 1.22, 22.782], [8.218, 6.473, 20.773], [9.525, 9.927, 17.051], [1.534, 1.246, 18.802], [5.412, 4.725, 17.556], [3.017, 4.723, 22.732], [8.056, 6.342, 18.708], [0.246, 6.466, 20.97], [4.069, 4.741, 19.129], [4.018, 8.194, 18.95], [3.968, 6.278, 17.013], [10.498, 8.001, 16.928], [1.447, 8.339, 18.418], [0.248, 2.97, 20.969], [2.967, 9.969, 20.772], [1.585, 10.474, 16.62], [9.633, 4.718, 21.256], [9.283, 6.373, 17.113], [5.776, 4.736, 15.566], [8.216, 10.045, 18.626], [4.808, 8.11, 15.069], [8.268, 1.223, 22.731], [1.719, 9.968, 22.357], [5.092, 8.2, 17.037], [1.351, 3.047, 17.05], [6.554, 9.583, 17.581], [9.633, 1.22, 21.256], [5.825, 1.22, 22.785], [6.969, 6.471, 22.358], [8.037, 2.936, 18.681], [3.018, 8.22, 22.73], [2.663, 6.492, 18.568], [3.017, 1.222, 22.725], [9.076, 8.181, 19.033], [8.265, 4.721, 22.728], [4.383, 4.721, 21.256], [1.56, 4.741, 18.894], [8.268, 8.22, 22.732], [8.217, 9.971, 20.774], [0.158, 4.685, 17.394], [5.497, 2.97, 20.971], [2.968, 6.47, 20.773], [5.826, 8.223, 22.782], [6.894, 4.66, 18.97], [0.244, 9.969, 20.97], [6.956, 1.182, 18.946], [4.385, 1.22, 21.254], [6.971, 9.97, 22.361], [5.497, 6.472, 20.968], [7.042, 2.895, 14.88], [3.13, 1.087, 14.965], [3.916, 5.313, 14.33], [10.42, 7.486, 14.925], [8.544, 2.81, 10.184], [5.154, 8.713, 12.812], [4.083, 2.904, 17.175], [6.428, 6.759, 17.647], [1.316, 6.34, 16.954], [6.591, 2.925, 17.238]]}, "structure_after_r2SCAN": {"cell_angstrom": [10.5, 10.5, 28.0], "elements": "Si O Si O Si O Si Si O O O Si O Si O O O Si O O O O Si O Si O O O O Si O O O O O O Si Si Si Si Si O O O O O Si O O O O O O O O O Si O O O Si Si O O O Si O Si O O Si Si O O Hf Hf O O Hf O Hf O O O O Hf Hf O Hf O Hf O O Hf O O O O O Hf O Hf O O O O Hf O O O O Hf O O Hf O O Hf Hf O O Hf O Hf Hf O Hf O O O Hf O O O Hf O O O O O O Hf Hf O Ac Ac Ac O O Ac O O O O", "tags": "0101000011111101111111011001100100101110100001111000001000010100110100101212211221211221122211122111212111112212111122111222121212212212221212221111111111", "positions_angstrom": [[3.743, 9.258, 7.312], [6.348, 1.879, 11.609], [0.996, 9.025, 6.47], [3.896, 2.714, 10.982], [5.669, 6.847, 7.478], [3.729, 0.395, 7.525], [1.188, 6.043, 6.151], [9.689, 3.949, 5.919], [5.718, 6.029, 12.81], [2.044, 5.026, 11.724], [-0.076, 1.67, 14.606], [8.708, 1.397, 9.364], [1.653, 6.981, 9.915], [2.808, 6.083, 10.716], [6.398, 7.084, 8.903], [8.137, 6.034, 13.83], [4.176, 0.461, 12.435], [7.22, 5.67, 12.537], [0.147, 4.568, 10.005], [8.99, 0.371, 10.555], [7.542, 4.05, 12.322], [4.727, 2.824, 13.443], [3.985, 4.706, 6.272], [7.276, 9.407, 12.132], [4.744, 1.912, 12.117], [5.349, 4.508, 5.346], [6.988, 3.467, 7.18], [2.029, 3.269, 14.184], [1.858, 9.586, 13.255], [10.188, 5.199, 8.585], [9.614, 4.097, 7.547], [9.895, 9.034, 12.096], [8.946, 6.193, 8.87], [3.477, 3.138, 6.511], [0.124, 3.252, 12.381], [4.702, 2.614, 8.592], [7.13, 3.179, 11.0], [9.749, 5.944, 13.983], [4.517, 3.658, 9.831], [4.295, 1.884, 7.208], [0.447, 3.071, 14.008], [2.595, 9.152, 6.162], [4.532, 5.652, 7.522], [8.241, 4.316, 5.214], [0.747, 9.041, 8.081], [3.626, 5.016, 9.767], [0.47, 4.627, 11.597], [8.414, 8.5, 9.888], [10.265, 5.835, 12.43], [8.18, 1.117, 6.176], [0.695, 7.567, 5.804], [9.844, 1.242, 8.185], [0.072, 10.287, 5.982], [0.232, 5.026, 5.333], [1.479, 9.487, 10.558], [2.716, 5.594, 5.747], [6.854, 4.629, 6.029], [5.634, 1.477, 6.395], [7.288, 1.22, 8.587], [6.062, 4.071, 10.168], [9.772, 1.103, 6.534], [8.542, 9.448, 11.208], [5.046, 8.304, 6.975], [3.22, 8.6, 8.705], [7.686, 6.375, 11.155], [7.833, 7.009, 9.692], [6.85, 6.189, 6.538], [1.719, 8.486, 9.295], [0.929, 5.877, 7.762], [10.278, 2.436, 5.735], [0.936, 9.355, 12.053], [7.044, 1.832, 7.09], [3.77, 9.677, 16.772], [2.66, 2.557, 20.453], [5.209, 0.675, 17.236], [1.411, 6.049, 22.04], [5.514, 4.303, 22.463], [10.162, 4.446, 14.698], [2.352, 9.651, 18.22], [0.264, 4.3, 22.466], [1.412, 2.551, 22.04], [9.16, 0.842, 18.695], [7.909, 2.55, 20.454], [3.804, 0.784, 18.82], [8.948, 2.633, 16.716], [9.323, 7.799, 20.935], [6.661, 2.551, 22.04], [3.588, 7.1, 11.637], [-0.092, 0.909, 16.874], [0.267, 7.8, 22.46], [4.074, 7.803, 20.935], [5.188, 9.553, 20.65], [9.13, 4.278, 18.78], [2.436, 2.572, 18.343], [5.441, 0.673, 15.222], [0.266, 0.801, 22.462], [7.908, 6.054, 20.453], [9.216, 9.56, 16.75], [1.242, 0.85, 18.522], [5.16, 4.313, 17.244], [2.707, 4.304, 22.412], [7.785, 5.933, 18.382], [-0.063, 6.048, 20.65], [3.786, 4.312, 18.819], [3.731, 7.779, 18.667], [3.689, 5.852, 16.722], [10.237, 7.658, 16.74], [1.179, 7.947, 18.192], [-0.061, 2.551, 20.649], [2.658, 9.55, 20.452], [1.287, 10.053, 16.368], [9.324, 4.299, 20.936], [9.008, 5.984, 16.8], [5.678, 4.438, 15.331], [7.926, 9.643, 18.318], [4.55, 7.661, 14.862], [7.958, 0.805, 22.411], [1.41, 9.55, 22.037], [4.812, 7.799, 16.794], [1.068, 2.642, 16.77], [6.281, 9.176, 17.277], [9.324, 0.802, 20.936], [5.516, 0.801, 22.465], [6.66, 6.052, 22.038], [7.751, 2.519, 18.362], [2.708, 7.801, 22.41], [2.388, 6.068, 18.278], [2.708, 0.803, 22.405], [8.82, 7.776, 18.71], [7.955, 4.302, 22.408], [4.074, 4.302, 20.936], [1.279, 4.32, 18.612], [7.959, 7.802, 22.412], [7.908, 9.553, 20.454], [-0.115, 4.296, 17.107], [5.188, 2.552, 20.651], [2.659, 6.052, 20.453], [5.517, 7.804, 22.462], [6.63, 4.247, 18.65], [-0.065, 9.55, 20.65], [6.676, 0.76, 18.647], [4.076, 0.801, 20.934], [6.662, 9.552, 22.041], [5.187, 6.053, 20.648], [6.913, 2.51, 14.636], [2.904, 0.957, 14.726], [3.793, 5.216, 14.087], [10.324, 7.222, 14.75], [8.459, 2.819, 10.146], [5.092, 8.65, 12.761], [3.796, 2.465, 16.84], [6.133, 6.377, 17.424], [1.022, 5.958, 16.741], [6.287, 2.492, 16.961]]}, "run_times": ["melt and quench of 2 cells with the learned potential PET-MAD, 64 runs (154 atoms): 1,925 to 4,629 s each on 4 vCPUs (AMD EPYC, Intel Xeon).", "r²SCAN relaxation, 128 runs (154 atoms): 229 to 1,231 s each on 16 vCPUs (AMD EPYC, Intel Xeon).", "HSE06 single point, 4 runs (154 atoms): 626 to 1,275 s each on 16 vCPUs (AMD EPYC)."]}